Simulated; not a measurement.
{"formula": "Ca2VPt7P3", "space_group": "I-4m2", "property": "band gap", "method": {"name": "HSE06, without phonons or spin–orbit coupling", "program": "dft", "known_error": "In our tests HSE06 closed several narrow gaps, of up to 0.3 eV, and an optical one of 0.75 eV. A zero can also be false where the real crystal has a lower symmetry."}, "notes": ["The run keeps the crystal's symmetry, so it could miss a gap that needs orbitals or charges to order.", "The remaining notes are on the crystal's structure and ground state.", "r²SCAN can give a metal moments that are too large, or that the real one lacks, and can choose the wrong order."], "caution": "The crystal's structure or ground state is in some doubt; see the notes after the results.", "structure": {"cell": {"a": 4.014, "c": 27.028}, "sites": [["Ca", "4e", 0, 0, 0.1665], ["V", "2a", 0, 0, 0], ["Pt", "2b", 0, 0, 0.5], ["Pt", "4e", 0, 0, 0.2933], ["Pt", "4f", 0, 0.5, 0.0714], ["Pt", "4f", 0, 0.5, 0.5729], ["P", "2c", 0, 0.5, 0.25], ["P", "4e", 0, 0, 0.3778]], "relaxed_in": "r²SCAN", "starting_structure": "a calculated one, made by putting other elements into a structure from the Materials Project or the Crystallography Open Database and relaxing it with the learned potential PET-OMat"}, "values": {"band_gap_eV": 0.0}, "ground_state": {"method": "r²SCAN", "program": "dft", "energy_above_hull_meV_per_atom": 0, "band_gap_eV": 0.0, "band_gap_with_spin_orbit_eV": 0.0, "magnetic_order": "antiferromagnetic", "kind_of_order_is_decided_in_this_method": false}, "notes_on_the_results": {"notes": ["The remaining notes are on the crystal's structure and ground state.", "The magnetic order is undecided, since the lowest states are too close to rank with confidence."]}, "run_times": {"this_property": ["HSE06 single point with band energies (26 atoms, 49 k-points, bands at 10 k-points, spin-polarised): 4.6 min on 32 vCPUs (AMD EPYC).", "HSE06 single point (26 atoms, 49 k-points, spin-polarised): 7.8 min on 16 vCPUs (AMD EPYC).", "Together these used 4.5 vCPU-hours."]}}